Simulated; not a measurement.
{"formula": "La4Al2O9", "space_group": "P2_1/c", "property": "refractive index and optical absorption", "method": {"name": "r²SCAN by independent particles, moved to HSE06's gap, without excitons, local fields, phonons or spin–orbit coupling", "program": "dft", "known_error": "In our tests on 54 crystals with direct gaps over 1.2 eV, it missed the refractive index measured below the gap by 3% on average, while Abbe numbers were about a quarter too high, and absorption near the edge was often only half the measured."}, "notes": ["r²SCAN misplaces the f levels of La, so the transitions from or to them are unreliable.", "The remaining notes are on the crystal's structure and ground state.", "The gap in r²SCAN is typically 20 to 30% too narrow, by our tests."], "values": {"refractive_index_at_long_wavelengths": 1.85, "electronic_permittivity": 3.44, "refractive_index_at_589_nm": 1.88, "refractive_index_at_589_nm_by_polarisation": {"along c": 1.88, "along b": 1.88, "perpendicular to the bc plane": 1.89}, "birefringence_at_long_wavelengths": 0.014, "birefringence_at_589_nm": 0.014, "abbe_number": 44, "onset_of_direct_absorption_at_1_per_μm_eV": 6.03, "onset_above_band_gap_eV": 0.32, "onset_of_direct_absorption_at_10_per_μm_eV": 6.46, "direct_absorption_at_589_nm_per_μm": 0, "efficiency_of_an_ideal_solar_cell_0.5_μm_thick_by_direct_absorption_percent": 0.0}, "structure": {"cell": {"a": 7.946, "b": 11.087, "c": 11.449, "beta": 109.82}, "sites": [["La", "4e", 0.0246, 0.0943, 0.2922], ["La", "4e", 0.1667, 0.6256, 0.5737], ["La", "4e", 0.3369, 0.1262, 0.9173], ["La", "4e", 0.4721, 0.5811, 0.188], ["Al", "4e", 0.1503, 0.1937, 0.6229], ["Al", "4e", 0.2721, 0.6957, 0.8689], ["O", "4e", 0.0633, 0.7392, 0.8778], ["O", "4e", 0.0703, 0.0079, 0.8981], ["O", "4e", 0.1374, 0.2284, 0.4708], ["O", "4e", 0.2029, 0.0445, 0.6748], ["O", "4e", 0.2694, 0.7172, 0.2388], ["O", "4e", 0.281, 0.2156, 0.2471], ["O", "4e", 0.279, 0.5443, 0.8268], ["O", "4e", 0.4146, 0.7336, 0.0172], ["O", "4e", 0.4252, 0, 0.1064]], "relaxed_in": "r²SCAN", "starting_structure": "a calculated one from the Materials Project"}, "ground_state": {"method": "r²SCAN", "program": "dft", "energy_above_hull_meV_per_atom": 12, "magnetic_order": "none"}, "notes_on_the_results": {"notes": ["Every transition is moved up by 0.96 eV, which makes the least direct gap 5.73 eV, as in HSE06. That is also its band gap, to within 0.02 eV.", "The transition across r²SCAN's least direct gap, at Γ, is forbidden or nearly so: its Kane energy 2|p|²/m is under 0.01 eV. The first transition at that point whose mean Kane energy is 1 eV or more lies 0.29 eV higher.", "Direct absorption that is under 1 per μm, but can still matter in a thick piece, begins at the least direct gap of 5.73 eV.", "Some polarisation reaches 1 per μm at 5.98 eV, and at 6.10 eV all of them do, a spread of 0.13 eV. The first polarisation lies nearly perpendicular to the ab plane and the last at 3° from a, 83° apart.", "Up to 13 eV, the mean ε₂, smoothed, has peaks of 4.0 at 7.3 eV and 5.0 at 10.4 eV.", "The onsets share the error of HSE06's gap. In our tests on crystals other than halides to which it gave 4 to 6 eV, HSE06 missed 14 measured band gaps by 0.4 eV on average, nearly always too narrow, and 28 edges of absorption by as much, either way."]}, "run_times": {"this_property": ["HSE06 single point with band energies (60 atoms, 6 k-points, bands at 7 k-points): 2.0 min on 32 vCPUs (AMD EPYC).", "r²SCAN single point with independent-particle optics, 2 runs (60 atoms, 20 k-points): 63 s (1 k-point for the optics, 311 empty bands) and 27 min (386 empty bands) on 16 vCPUs (AMD EPYC).", "Together these used 8.5 vCPU-hours."]}}